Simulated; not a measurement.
{"formula": "BaSrYNbO6", "space_group": "P222", "property": "orbital make-up of the electronic states", "method": {"name": "r²SCAN, with Löwdin's projections of the states", "program": "our DFT code", "known_error": "In our tests on 61 crystals, our DFT code and VASP agreed within 0.05 eV on a centre and 1 point on a share nine times in ten, but another choice of orbitals often changes a share by 10 to 60% of itself, and typically moves a centre by 0.1 eV, or by 0.3 for an early metal's d and 0.7 for a metal's p."}, "notes": ["Our DFT code projects the states on free atoms' orbitals, made orthogonal by Löwdin's method, and our own script averages over energy, so counts and shares are approximate.", "A shell's centre is the mean energy of the middle 80% of its filled states, over all its element's atoms, and its marks are the means around their 10% and 90% points. Its count includes its share of the bonds, so a formally empty shell has one too.", "What a shell has below the lowest energy that is counted, as in the 2s bands of N, O and F, is left out, so its count can be short.", "Energies are from the valence-band top, and states are counted down to −12 eV, or −17 for Ba 5p. A shell may have gaps between its marks, so its centre is a mean and needn't be a level. Weight in a distant band can pull a mark far out, and the centre too.", "The shares of the highest filled and the lowest empty state are means over any states that are degenerate with them. Those within 0.3 eV can differ, since a flatter band nearby can outweigh that state.", "The rest of the states lies in shells that aren't named, such as most elements' outer s, or in no orbital, as between the atoms. Most metals' empty p shells aren't projected on, so their neighbours' counts and shares take in part of that weight.", "The empty d shells of Ba and Sr are projected on for the shares, and not for the counts.", "The d shells of Ba, Sr and Y are wide enough to take in part of the neighbours' states, so their weight in the filled states can be too high.", "These states are calculated without spin–orbit coupling, which would split Ba 5p.", "The remaining notes are on the crystal's structure and ground state.", "In a wide-gap oxide of Ti, V, Nb, Ta, Mo or W, the gap in r²SCAN is typically 0 to 15% below the measured edge of absorption, by our tests."], "structure": {"cell": {"a": 8.38, "b": 8.38, "c": 8.344}, "sites": [["Ba", "1a", 0, 0, 0], ["Ba", "1b", 0.5, 0, 0], ["Ba", "1d", 0, 0, 0.5], ["Ba", "1h", 0.5, 0.5, 0.5], ["Sr", "1c", 0, 0.5, 0], ["Sr", "1e", 0.5, 0.5, 0], ["Sr", "1f", 0.5, 0, 0.5], ["Sr", "1g", 0, 0.5, 0.5], ["Y", "4u", 0.2507, 0.2516, 0.2505], ["Nb", "4u", 0.2497, 0.254, 0.7486], ["O", "4u", 0.0141, 0.2406, 0.7199], ["O", "4u", 0.2309, 0.4868, 0.7115], ["O", "4u", 0.2188, 0.2834, 0.9853], ["O", "4u", 0.2608, 0.0158, 0.7763], ["O", "4u", 0.2878, 0.2194, 0.515], ["O", "4u", 0.485, 0.2758, 0.7845]], "relaxed_in": "r²SCAN", "starting_structure": "a calculated one from the Materials Project"}, "values": {"filled_shells": {"Ba 5p": {"electrons_per_atom": 5.9, "centre_eV": -10.55, "lower_mark_eV": -10.8, "upper_mark_eV": -9.5}, "Y 4d": {"electrons_per_atom": 1.3, "centre_eV": -2.32, "lower_mark_eV": -4.2, "upper_mark_eV": -0.9}, "Nb 4d": {"electrons_per_atom": 2.5, "centre_eV": -3.23, "lower_mark_eV": -3.8, "upper_mark_eV": -2.5}, "O 2p": {"electrons_per_atom": 5.1, "centre_eV": -1.66, "lower_mark_eV": -3.4, "upper_mark_eV": -0.4}}, "shares_within_0.3_eV_of_the_valence_band_top_percent": {"O 2p": 96, "Ba 5d": 1, "Sr 4d": 1, "the rest": 2}, "shares_within_0.3_eV_of_the_conduction_band_bottom_percent": {"Nb 4d": 61, "Y 4d": 20, "O 2p": 9, "Ba 5d": 4, "Sr 4d": 3, "the rest": 3}, "shares_of_the_highest_filled_state_percent": {"O 2p": 98, "the rest": 2}, "shares_of_the_lowest_empty_state_percent": {"Nb 4d": 54, "Y 4d": 26, "O 2p": 9, "Ba 5d": 6, "Sr 4d": 3, "the rest": 2}}, "ground_state": {"method": "r²SCAN", "program": "our DFT code", "energy_above_hull_meV_per_atom": 14, "magnetic_order": "none"}, "notes_on_the_results": {"notes": ["The highest energy at which Ba 5p holds most of the states is −10.28 eV, and the next band begins 6.25 eV above that."]}, "run_times": {"this_property": ["Our DFT code, r²SCAN single point with density of states, 2 runs (40 atoms, 3×3×3 k-mesh, 7×7×7 k-mesh for the density of states): 2.0 to 2.4 min each on 16 vCPUs (AMD EPYC).", "Of these, the runs added for the analysis of the shells (methods run: r²SCAN) used 38 vCPU-minutes.", "Of these, the runs added for the analysis of the band edges (methods run: r²SCAN) used 31 vCPU-minutes.", "A calculation may also rest on runs that weren't added for it."]}}